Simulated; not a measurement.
{"formula": "GeI2", "space_group": "P-3m1", "property": "relaxed structure and ground state", "method": {"name": "PBEsol", "program": "dft", "in_general": "The crystal is relaxed with density functional theory in a plane-wave PAW code, using PBEsol, a GGA functional, with spin. DFT starts from a learned potential's guess (PET-MAD or PET-OMat) where that lies near the starting structure, and from the starting structure too where the guess goes far. A few collinear magnetic orders are tried wherever a moment survives, and the relaxation keeps the starting symmetry unless such an order lowers it. All this is at 0 K, for perfectly ordered crystals, without zero-point energy, spin–orbit coupling, a Hubbard U or long-range dispersion forces.", "caveats": ["Spin–orbit coupling, which is left out, may narrow this gap. In our tests on 207 iodides, pooled over methods from PBE and r²SCAN to hybrids and G₀W₀, it took 0.2 eV off the gap in the median, and up to 0.5."]}, "structure": {"cell": {"a": 4.195, "c": 6.91}, "sites": [["Ge", "1a", 0, 0, 0], ["I", "2d", "1/3", "2/3", 0.2506]], "relaxed_in": "PBEsol", "starting_structure": "a calculated one from the Materials Cloud three-dimensional crystals database, as copied in the data set Massive Atomic Diversity", "before_relaxation": {"space_group": "P-3m1", "cell": {"a": 4.191, "c": 6.873}, "sites": [["Ge", "1a", 0, 0, 0], ["I", "2d", "1/3", "2/3", 0.252]]}}, "values": {"volume_Å3_per_atom": 35.11, "density_g_per_cm3": 5.15, "formation_energy_eV_per_atom": -0.335, "band_gap_eV": 1.83, "least_direct_gap_eV": 1.91, "magnetic_order": "none"}, "notes_on_the_results": {"notes": ["Relaxed GeI₂: space group P-3m1, 3 atoms in the primitive cell, 35.11 Å³ per atom, 5.15 g/cm³", "Neighbours: Ge has 6 I at 2.98 Å [GeI₆ octahedron]. I has 3 Ge at 2.98 Å.", "The strongest bonds, judged by their lengths, form layers, and the shortest contact between those is I–I at 4.21 Å.", "Formation energy: −0.335 eV per atom, from Ge (space group Fd-3m) and solid I₂ (space group Cmce).", "Magnetism: no moments survive from a start with parallel spins.", "Band gap (PBEsol): 1.83 eV, indirect, from a point near k = (0.14, 0, 0.31) to A. At their nearest, the two edges' k-points lie 0.30 Å⁻¹ apart. The least direct gap is 1.91 eV, at A. Spin–orbit coupling, which is left out, may narrow this gap. In our tests on 207 iodides, pooled over methods from PBE and r²SCAN to hybrids and G₀W₀, it took 0.2 eV off the gap in the median, and up to 0.5. Here k is in the reciprocal axes of the conventional cell."]}, "run_times": {"this_calculation": ["PBEsol single point (3 atoms, 108 k-points, spin-polarised): 4 s on 4 vCPUs (AMD EPYC).", "PBEsol relaxation, 2 runs (3 atoms): 6 s (450 k-points, 4 steps) and 39 s (108 k-points, 7 steps) on 4 vCPUs.", "PBEsol single point with band energies, 3 runs (3 atoms, 144 k-points): from 3 s (bands at 40 k-points) to 4 s (bands at 70 k-points) on 4 vCPUs (AMD EPYC), summing to 10 s.", "Together these used 3.9 vCPU-minutes."]}}